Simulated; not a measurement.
{"formula": "CsRb3Cd2Pb2", "space_group": "Pm", "property": "electric field gradients and quadrupole couplings", "method": {"name": "r²SCAN", "program": "dft", "known_error": "In our tests on 74 crystals, 83 quadrupole couplings of various elements lay typically 10% from the measured ones, and within 25% four times in five, though small ones can be far off."}, "notes": ["The gradients are for atoms at rest. Vzz is the tensor's principal value of largest size. A coupling is the size of eQVzz/h, for the isotope's tabulated quadrupole moment Q (Stone, IAEA, INDC(NDS)-0833, 2021). A site's number counts its element's sites in the structure's order.", "Spin–orbit coupling is left out, which can move the gradients at and beside Pb. In our tests it moved some heavy elements' by next to nothing, and Bi's in Bi₂Se₃ by over half.", "We haven't compared a gradient at Pb1 and Pb2 with measurement, so the known error doesn't cover it.", "The remaining notes are on the crystal's structure and ground state.", "Without spin–orbit coupling, the gap in r²SCAN of a compound of Pb, Bi or Po can be far wider than the real one, as it is in PbTe and Bi₂Te₃."], "structure": {"cell": {"a": 7.209, "b": 6.87, "c": 7.459, "beta": 105.98}, "sites": [["Cs", "1a", 0, 0, 0], ["Rb", "1a", 0.3428, 0, 0.6641], ["Rb", "1b", 0.0606, 0.5, 0.3582], ["Rb", "1b", 0.7134, 0.5, 0.6928], ["Cd", "2c", 0.5341, 0.2499, 0.1785], ["Pb", "1a", 0.7776, 0, 0.4476], ["Pb", "1b", 0.2792, 0.5, 0.9189]], "relaxed_in": "r²SCAN", "starting_structure": "a calculated one from the Open Quantum Materials Database"}, "values": {"sites": {"Cs": {"Vzz_1e21_V_per_m2": -4.15, "asymmetry": 0.2, "isotope": "133Cs", "quadrupole_coupling_size_MHz": 0.344, "highest_NQR_line_MHz": 0.073}, "Rb1": {"Vzz_1e21_V_per_m2": -1.89, "asymmetry": 0.69, "Vzz_axis": "towards a neighbouring Pb", "isotope": "87Rb", "quadrupole_coupling_size_MHz": 6.1, "highest_NQR_line_MHz": 3.29}, "Rb2": {"Vzz_1e21_V_per_m2": -2.33, "asymmetry": 0.12, "Vzz_axis": "towards a neighbouring Rb", "isotope": "87Rb", "quadrupole_coupling_size_MHz": 7.52, "highest_NQR_line_MHz": 3.77}, "Rb3": {"Vzz_1e21_V_per_m2": -1.88, "asymmetry": 0.7, "Vzz_axis": "along its bonds to Pb and Rb", "isotope": "87Rb", "quadrupole_coupling_size_MHz": 6.07, "highest_NQR_line_MHz": 3.27}, "Cd": {"Vzz_1e21_V_per_m2": -22.5, "asymmetry": 0.27}, "Pb1": {"Vzz_1e21_V_per_m2": -16.7, "asymmetry": 0.66}, "Pb2": {"Vzz_1e21_V_per_m2": 13.2, "asymmetry": 0.57}}}, "ground_state": {"method": "r²SCAN", "program": "dft", "energy_above_hull_meV_per_atom": 2, "magnetic_order": "none"}, "run_times": {"this_property": ["r²SCAN single point with electric field gradients (8 atoms, 120 k-points): 22 s on 4 vCPUs (AMD EPYC)."]}}